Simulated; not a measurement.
{"formula": "CeScSi", "space_group": "I4/mmm", "property": "optical response and colour of a metal", "method": {"name": "r²SCAN", "program": "dft", "known_error": "In our tests on 21 metals, its reflectance near 633 nm missed the measured one by 4 percentage points in the median, but by 19 to 28 in copper, TiN and AuAl₂, and in an earlier test by 38 in VN."}, "notes": ["The spectrum is that of independent particles, without local fields or spin–orbit coupling. The free electrons' damping isn't calculated, but taken as 0.1 eV. The transitions between bands are smeared by 0.1 eV, and their lifetimes, which would smooth peaks and dips, are left out.", "A reflectance is a flat surface's at normal incidence, and the colour is that of its mirror reflection in daylight. They and ε are means over polarisations. The film is free-standing and has that mean ε, and the sunlight is AM1.5G. The sphere is far smaller than the wavelength, and a value for a range is a mean over photon energy.", "These are the figures of the magnetic order that is given, and can change much with that order. The plasma energy and colour can be far off if the moments are false. Correlation, which makes the electrons of a narrow f band heavier, is left out, so the real plasma energies are probably lower. r²SCAN misplaces the f levels of Ce, so the transitions from or to them are unreliable.", "The lowest plasmon is taken as the first energy at which ε₁ rises through zero with an ε₂ under 2, or under 5 if that zero is sharp. The strongest peak of energy loss can lie far higher. Over 8 eV ε₁ often grazes zero, so the plasmon can be many eV wide, and another zero could have counted. Its energy hasn't been tested against measurement.", "The remaining notes are on the crystal's structure and ground state.", "r²SCAN leaves the 4f electron of trivalent Ce at the Fermi level, which can make an insulator a metal. A partly filled 4f shell has several states in r²SCAN, and a calculation can end in one that is up to 0.1 eV per atom above the lowest.", "r²SCAN can give a metal moments that are too large, or that the real one lacks, and can choose the wrong order."], "structure": {"cell": {"a": 4.307, "c": 16.01}, "sites": [["Ce", "4e", 0, 0, 0.1777], ["Sc", "4c", 0, 0.5, 0], ["Si", "4e", 0, 0, 0.3798]], "relaxed_in": "r²SCAN", "starting_structure": "a measured one from the Crystallography Open Database"}, "values": {"unscreened_plasma_energy_of_free_electrons_eV": 1.9, "least_unscreened_plasma_energy_over_polarisations_eV": 1.38, "polarisation_of_plasmon_and_onset": "across c", "lowest_plasmon_eV": 13.67, "interband_onset_eV": null, "reflectance_percent": {"450 nm": 46, "550 nm": 46, "633 nm": 50, "650 nm": 50}, "permittivity_at_633_nm": {"ε1": 3.0, "ε2": 18}, "interband_ε2": {"0.5 eV": 23, "0.75 eV": 18, "1 eV": 21, "1.25 eV": 21, "1.5 eV": 20, "2 eV": 17, "3 eV": 12, "5 eV": 8.5}, "colour_CIELAB": {"L*": 74, "a*": 3, "b*": 1, "C*": 3}, "sunlight_absorbed_by_an_opaque_piece_percent": 52, "daylight_through_a_10_nm_film_percent": 29, "width_of_hyperbolic_range_eV": 0.0, "absorption_of_a_small_sphere_in_water_um2_per_um3": {"400 to 700 nm": 16, "700 to 1350 nm": 4.9}, "mean_interband_ε2_from_800_to_2500_nm": 20}, "ground_state": {"method": "r²SCAN", "program": "dft", "energy_above_hull_meV_per_atom": 4, "magnetic_order": "ferromagnetic"}, "notes_on_the_results": {"notes": ["The free electrons' plasma energy is 1.90 eV (2.1 across c and 1.4 along c). The plasmon is given for light polarised across c, where the crystal conducts best. That polarisation's ε₁ first rises through zero at 0.55 eV, but with an ε₂ of 22 that is too damped to count as a plasmon. The lowest zero that is sharp, or has little loss, is the plasmon at 13.67 eV.", "For light polarised across c, the ε₂ of the transitions between bands is already over 1 at 0.3 eV, the lowest energy that is looked at, so no onset is given. A clear window, in which it stays under 1 just above the plasmon, is looked for only where the plasmon lies under 5 eV.", "At 633 nm, by axis, ε is 5.5 + 17i across c and −1.8 + 21i along c. Depending on the polarisation, it reflects 47% across c and 56% along c, a contrast of 9 points.", "The absorption of a small sphere of it in water has no strong, clear peak between 0.5 and 5 eV, but rises to 51 μm² per μm³ by 5 eV. The sphere's plasmon needs ε₁ near −3.5 and a small ε₂.", "From 2.33 eV to 3.10 eV, ε₁ is negative for one polarisation and positive for another, and that is the widest of several such stretches. But to count as hyperbolic it has to be larger in size than ε₂ in both, and no such range is 0.05 eV wide. Within that stretch it comes nearest at 2.82 eV, where ε is 2.1 + 14i across c and −1.8 + 13i along c."]}, "run_times": {"this_property": ["r²SCAN single point with independent-particle optics (6 atoms, 576 k-points, 76 empty bands, spin-polarised): 11 min on 4 vCPUs (AMD EPYC)."]}}